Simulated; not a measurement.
{"formula": "CdZn4Se4S", "space_group": "Imm2", "property": "large polarons", "method": {"name": "r²SCAN, by Fröhlich's model and Feynman's solution of it, from the band masses, the Born charges and the vibrations at Γ", "program": "dft", "known_error": "In our tests on six simple semiconductors and halides, the electrons' coupling lay within 20% of the value that follows from measurements in five (listed by Devreese, arXiv:cond-mat/0004497) and was half of it in CuCl (whose measured phonon we took from memory), and holes, edges of d or f bands and compounds of Pb, Bi or Po weren't tested."}, "notes": ["Spin–orbit coupling is left out. Where an edge is made of the levels of Se, other than s levels, it can change that carrier's mass severalfold, and the other values change with the mass.", "Masses are in electron masses, at the polar phonons' energy from each band edge, and α is the Fröhlich coupling. The model leaves out short-range forces, which can trap a carrier whatever its α.", "The remaining notes are on the crystal's structure and ground state.", "The gap in r²SCAN is typically 20 to 30% too narrow, by our tests."], "structure": {"cell": {"a": 4.03, "b": 20.11, "c": 5.722}, "sites": [["Cd", "2a", 0, 0, 0], ["Zn", "4d", 0, 0.203, 0.0213], ["Zn", "4d", 0, 0.4007, 0.0198], ["Se", "4d", 0, 0.105, 0.2758], ["Se", "4d", 0, 0.3016, 0.2743], ["S", "2b", 0, 0.5, 0.2309]], "relaxed_in": "r²SCAN", "starting_structure": "a calculated one from the Materials Project"}, "values": {"electron_frohlich_coupling": 0.417, "electron_polaron_binding_meV": 13, "electron_polaron_mass_m_e": 0.14, "hole_frohlich_coupling": 0.952, "hole_polaron_binding_meV": 30, "hole_polaron_mass_m_e": null, "mean_longitudinal_polar_phonon_meV": 31}, "ground_state": {"method": "r²SCAN", "program": "dft", "energy_above_hull_meV_per_atom": 13, "magnetic_order": "none"}, "notes_on_the_results": {"notes": ["ε∞ is 6.25 and ε₀ is 9.50, and 1/ε∞ − 1/ε₀, as a mean over directions, is 0.0548. The longitudinal polar modes that screen most lie between 28 and 40 meV.", "Electrons, at Γ: the conductivity mass is 0.13, and α uses ⟨√m⟩² = 0.13. Summed over the polar modes, α is 0.42, and with a mean phonon of 31 meV the length √(ħ/2mω) is 30.5 Å. The polaron is bound by 13.1 meV, and its mass is 0.14.", "Holes, at Γ: the conductivity mass is 0.70, and α uses ⟨√m⟩² = 0.69, over 3 bands. Summed over the polar modes, α is 0.95, and with a mean phonon of 31 meV the length √(ħ/2mω) is 13.3 Å. The polaron is bound by 30.1 meV, and its mass is 0.84. With the band's anisotropy, the coupling adds to the polaron's mass, to first order, as α = 1.07 would in a round band. By direction and band, the masses run from about 0.12 to 2.5 or more, so one mass stands for them only roughly. By another interpolation of the bands, summed over the whole zone with any other valleys, the conductivity mass is about 0.63 instead, so the polaron's mass counts as no value.", "Each band within 0.12 eV of an edge is calculated out to 0.4 Å⁻¹ from it, and interpolated smoothly between the calculated directions. The conductivity mass is from the carriers' mean squared speed in those bands, by Boltzmann's weights. Their kT is set to two fifths of the phonons' energy, so that a parabolic band's current would be carried at that energy.", "For the coupling and the range of masses, a band is taken as a parabola in each direction, which understates α and the polaron's mass where it flattens further out. Where it doesn't reach the phonons' energy, the parabola is fitted where it comes nearest to that, and is rough. In the coupling, a split-off band counts by its Boltzmann factor at 300 K, or is left out if it's over 0.04 eV away and flat in some direction. A polaron's mass is the conductivity mass times the factor that Feynman's whole solution gives for the ellipsoid that best fits its band."]}, "run_times": {"this_property": ["r²SCAN DFPT Γ-point phonons, permittivity and Born charges with their ground state (10 atoms, 60 k-points, 405-point k-mesh for the density and further k-points of its own for the field's response): 6.5 min on 4 vCPUs (Intel Xeon 6975P-C).", "r²SCAN single point with band energies (10 atoms, 40 k-points, bands at 49 k-points): 14 s on 4 vCPUs (AMD EPYC).", "Together these used 27 vCPU-minutes."]}}